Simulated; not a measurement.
{"formula": "Cu3Ti3NbO12", "space_group": "R-3", "property": "plasma frequency and Fermi velocity", "method": {"name": "r²SCAN", "program": "The DFT code and BoltzTraP2 26.3.1", "known_error": "In our tests on 28 metals, its plasma frequencies missed the measured ones by 13% in the median and were mostly too high, most of all in the magnets Fe and FeSn, at 1.7 and 2.6 times the measured."}, "notes": ["BoltzTraP2 interpolated the bands from 781 irreducible k-points. The sums over the Fermi surface are at 300 K, without spin–orbit coupling, averaged over magnetic domains. The plasma frequency is Drude's, unscreened. All electrons are taken to have one mean free path λ, which isn't calculated. Correlations that make electrons heavier are left out.", "These are the figures of the magnetic order that is given, and can change much with that order.", "The remaining notes are on the crystal's structure and ground state.", "Without a U, r²SCAN can turn an insulating oxide or halide with moments into a metal.", "r²SCAN can give a metal moments that are too large, or that the real one lacks, and can choose the wrong order."], "caution": "The crystal's structure or ground state is in some doubt; see the notes after the results.", "values": {"plasma_frequency_eV": 1.1, "rms_fermi_velocity_1e5_m_per_s": 1.85, "resistivity_times_mean_free_path_1e-16_ohm_m2": 82.5, "lowest_plasma_frequency_eV": 1.01, "highest_plasma_frequency_eV": 1.14, "resistivity_times_mean_free_path_along_best_axis_1e-16_ohm_m2": 73.9, "resistivity_times_mean_free_path_along_worst_axis_1e-16_ohm_m2": 108}, "structure": {"cell": {"a": 10.466, "c": 6.35}, "sites": [["Cu", "9d", 0.5, 0, 0.5], ["Ti", "9e", 0.5, 0, 0], ["Nb", "3a", 0, 0, 0], ["O", "18f", 0.0144, 0.1646, 0.1727], ["O", "18f", 0.0447, 0.2697, 0.5891]], "relaxed_in": "r²SCAN", "starting_structure": "a calculated one from the Materials Project"}, "ground_state": {"method": "r²SCAN", "program": "dft", "energy_above_hull_meV_per_atom": 53, "magnetic_order": "antiferromagnetic"}, "notes_on_the_results": {"notes": ["The plasma frequency is 1.14 eV in the ab plane and 1.01 along c, with a root mean square of 1.10. On their own k-mesh, these sums have 0.14 states per eV and atom at the Fermi level.", "The resistivity times λ is 73.9 × 10⁻¹⁶ Ω m² in the ab plane and 108 along c, with a harmonic mean of 82.5.", "The remaining notes are on the crystal's structure and ground state.", "In its magnetic order, a distortion strains the crystal by up to 1.1% and shifts atoms by up to 0.04 Å, which is averaged out in the structure that is given."]}, "run_times": {"this_property": ["r²SCAN single point with band energies, 9 runs (38 atoms, 256 k-points, spin-polarised): from 2.5 min (bands at 114 k-points) to 4.1 min (bands at 271 k-points) on 16 vCPUs (AMD EPYC), summing to 31 min.", "BoltzTraP2, band interpolation and Boltzmann transport, 3 runs (38 atoms, 12 bands): from 3 s (114 irreducible k-points) to 6 s (781 irreducible k-points) on 4 vCPUs (AMD EPYC), summing to 13 s.", "Together these used 8.2 vCPU-hours."]}}